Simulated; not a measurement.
{"formula": "SrCo2GeAs", "space_group": "I4mm", "property": "magnetic moments under pressure", "method": {"name": "r²SCAN, from cells of slightly less and more volume with the shape and atoms relaxed, at 0 K", "program": "dft", "known_error": "In our tests of r²SCAN on three strongly magnetic metals, the net moment's fall with pressure was within 12% of the measured one in two of them, but three times too small in YFe₂, and in 29 crystals whose d ln m/d ln V was 1 or more, another meta-GGA found no magnetic order in half, and typically differed by a factor of two in the rest."}, "notes": ["The remaining notes are on the crystal's structure and ground state.", "r²SCAN puts the magnetic metals Cr, Fe and Co too low in energy beside many of their compounds, so one that has been made can seem unstable, most of all where that element is among its competing phases.", "r²SCAN can give a metal moments that are too large, or that the real one lacks, and can choose the wrong order."], "caution": "The crystal's structure or ground state is in some doubt; see the notes after the results.", "structure": {"cell": {"a": 4.044, "c": 10.887}, "sites": [["Sr", "2a", 0, 0, 0], ["Co", "4b", 0, 0.5, 0.2473], ["Ge", "2a", 0, 0, 0.3531], ["As", "2a", 0, 0, 0.6417]], "relaxed_in": "r²SCAN", "starting_structure": "a calculated one from the Open Quantum Materials Database"}, "values": {"log_moment_slope_with_log_volume": 1.93, "hydrostatic_bulk_modulus_GPa": 64.3}, "ground_state": {"method": "r²SCAN", "program": "dft", "energy_above_hull_meV_per_atom": 80, "magnetic_order": "antiferromagnetic"}, "notes_on_the_results": {"notes": ["With 2% less and more volume (steps of 0.02 in ln V), and the shape and atoms relaxed, in the same magnetic order, the pressure changes by +1.36 and −1.21 GPa, which is a bulk modulus of 64.3 GPa. Each 1% of volume changes a by 0.15% and c by 0.69%.", "The integral of the spin density's size, which is 0.47 μB per atom, changes by −3.87% when squeezed and by +3.86% when stretched, so d ln m/d ln V is 1.93.", "The remaining notes are on the crystal's structure and ground state.", "In its magnetic order, a distortion strains the crystal by up to 1.4%, which is averaged out in the structure that is given."]}, "run_times": {"this_property": ["r²SCAN relaxation in a fixed cell, 6 runs (10 atoms, 560 k-points, spin-polarised): from 27 s to 46 s (both of those: 3 steps) on 16 vCPUs (AMD EPYC), summing to 3.3 min."]}}